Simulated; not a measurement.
{"formula": "Rh2IrZn", "space_group": "Cm", "property": "plasma frequency and Fermi velocity", "method": {"name": "r²SCAN", "program": "The DFT code and BoltzTraP2 26.3.1", "known_error": "In our tests on 28 metals, its plasma frequencies missed the measured ones by 13% in the median and were mostly too high, most of all in the magnets Fe and FeSn, at 1.7 and 2.6 times the measured."}, "notes": ["BoltzTraP2 interpolated the bands from 914 irreducible k-points. The sums over the Fermi surface are at 300 K, without spin–orbit coupling. The plasma frequency is Drude's, unscreened. All electrons are taken to have one mean free path λ, which isn't calculated. Correlations that make electrons heavier are left out."], "values": {"plasma_frequency_eV": 5.35, "rms_fermi_velocity_1e5_m_per_s": 3.89, "resistivity_times_mean_free_path_1e-16_ohm_m2": 7.86, "lowest_plasma_frequency_eV": 3.3, "highest_plasma_frequency_eV": 6.78, "resistivity_times_mean_free_path_along_best_axis_1e-16_ohm_m2": 4.92, "resistivity_times_mean_free_path_along_worst_axis_1e-16_ohm_m2": 15.6}, "structure": {"cell": {"a": 8.889, "b": 2.715, "c": 4.64, "beta": 100.33}, "sites": [["Rh", "2a", 0, 0, 0], ["Rh", "2a", 0.25, 0, 0.7297], ["Ir", "2a", 0.5039, 0, 0.5053], ["Zn", "2a", 0.7516, 0, 0.2317]], "relaxed_in": "r²SCAN", "starting_structure": "a calculated one from the Alexandria database"}, "ground_state": {"method": "r²SCAN", "program": "dft", "energy_above_hull_meV_per_atom": 66, "magnetic_order": "none"}, "notes_on_the_results": {"notes": ["The plasma frequency is 6.78 eV along b, 5.39 along c and 3.30 normal to the bc plane, with a root mean square of 5.35. On their own k-mesh, these sums have 1.00 states per eV and atom at the Fermi level.", "The resistivity times λ is 4.92 × 10⁻¹⁶ Ω m² along b, 8.77 at 4° from c and 15.6 at 4° from the normal to the bc plane, with a harmonic mean of 7.86."]}, "run_times": {"this_property": ["r²SCAN single point with band energies, 2 runs (4 atoms, 900 k-points): 35 s (bands at 396 k-points) and 60 s (bands at 320 k-points) on 4 vCPUs (Intel Xeon).", "r²SCAN single point with band energies (4 atoms, 900 k-points, bands at 914 k-points): 13 s on 16 vCPUs (Intel Xeon).", "BoltzTraP2, band interpolation and Boltzmann transport, 2 runs (4 atoms, 6 bands): 12 s (396 irreducible k-points) and 17 s (914 irreducible k-points) on 4 vCPUs (Intel Xeon).", "Together these used 12 vCPU-minutes."]}}